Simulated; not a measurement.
{"formula": "HgCd3Se4", "space_group": "P-43m", "property": "pair of antisites", "of": {"defect": "Cd and Hg on each other's sites", "charge": 0}, "method": {"name": "r²SCAN+rVV10 supercell, relaxed in a fixed cell", "program": "dft", "known_error": "It wasn't checked against measurement; in our tests larger cells changed it by up to 0.52 eV, and may change it by more where the two atoms aren't neighbours or leave their sites."}, "notes": ["Two nearby atoms of unlike elements, from among Cd and Hg, were exchanged in a supercell of 64 atoms that repeats every 12.2 Å, and all atoms were relaxed in the fixed cell.", "Only the neutral defect was calculated, though in a crystal with a gap a charged one may cost less.", "The values leave out spin–orbit coupling.", "The remaining notes are on the crystal's structure and ground state.", "Without spin–orbit coupling, a narrow gap in r²SCAN+rVV10 of a compound of Sb, Te, Hg or Tl can be too wide as well as too narrow.", "With spin–orbit coupling a gap in r²SCAN+rVV10 is usually too narrow, so it needn't be nearer the real one than the gap without."], "structure": {"cell": {"a": 6.112}, "sites": [["Hg", "1a", 0, 0, 0], ["Cd", "3c", 0, 0.5, 0.5], ["Se", "4e", 0.2516, 0.2516, 0.2516]], "relaxed_in": "r²SCAN+rVV10", "starting_structure": "a calculated one from the Alexandria database"}, "values": {"energy_to_exchange_two_nearby_atoms_eV": -0.01}, "ground_state": {"method": "r²SCAN+rVV10", "program": "dft", "energy_above_hull_meV_per_atom": 9, "magnetic_order": "none"}, "notes_on_the_results": {"notes": ["The pair is Cd–Hg (4.32 Å), whose exchange takes −0.01 eV. Since that is below zero, the crystal is lower with some atoms exchanged than in this order.", "The mean distance to the atoms that were nearest to each site goes from 2.64 to 2.66 Å with Hg on Cd's site (4 Se) and from 2.66 to 2.64 Å with Cd on Hg's site (4 Se).", "The crystal's gap in r²SCAN+rVV10 is 0.56 eV, and the swap leaves no level deep in it, and no free electrons or holes.", "A learned potential (PET-OMat) gave DFT its first guess, and found no other low minimum by pushing the atoms around this pair, leaving aside any in which it goes back."]}, "run_times": {"this_property": ["The learned potential PET-OMat, relaxations of a supercell with an antisite pair (64 atoms, 1 defect position): 22 s on 16 vCPUs (AMD EPYC).", "r²SCAN+rVV10 relaxation in a fixed cell, 2 runs (64 atoms, 2×2×2 k-mesh): 46 s (3 steps) and 49 s (4 steps) on 16 vCPUs (AMD EPYC).", "r²SCAN+rVV10 single point, 3 runs (64 atoms): from 85 s (2×2×2 k-mesh, spin-polarised) to 2.3 min (3×3×3 k-mesh) on 16 vCPUs (AMD EPYC), summing to 5.2 min.", "r²SCAN+rVV10 single point, 2 runs (8 atoms): 11 s (6×6×6 k-mesh) and 12 s (4×4×4 k-mesh) on 4 vCPUs (Intel Xeon).", "Together these used 1.9 vCPU-hours.", "Its runs, timed or not, include those on the perfect crystal."]}}